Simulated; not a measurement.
{"formula": "BaSc2O4", "space_group": "C2/c", "property": "orbital make-up of the electronic states", "method": {"name": "r²SCAN, with Löwdin's projections of the states", "program": "our DFT code", "known_error": "In our tests on 61 crystals, our DFT code and VASP agreed within 0.05 eV on a centre and 1 point on a share nine times in ten, but another choice of orbitals often changes a share by 10 to 60% of itself, and typically moves a centre by 0.1 eV, or by 0.3 for an early metal's d and 0.7 for a metal's p."}, "notes": ["Our DFT code projects the states on free atoms' orbitals, made orthogonal by Löwdin's method, and our own script averages over energy, so counts and shares are approximate.", "A shell's centre is the mean energy of the middle 80% of its filled states, over all its element's atoms, and its marks are the means around their 10% and 90% points. Its count includes its share of the bonds, so a formally empty shell has one too.", "What a shell has below the lowest energy that is counted, as in the 2s bands of N, O and F, is left out, so its count can be short.", "Energies are from the valence-band top, and states are counted down to −12 eV, or −17 for Ba 5p. A shell may have gaps between its marks, so its centre is a mean and needn't be a level. Weight in a distant band can pull a mark far out, and the centre too.", "The shares of the highest filled and the lowest empty state are means over any states that are degenerate with them. Those within 0.3 eV can differ, since a flatter band nearby can outweigh that state.", "The rest of the states lies in shells that aren't named, such as most elements' outer s, or in no orbital, as between the atoms. Most metals' empty p shells aren't projected on, so their neighbours' counts and shares take in part of that weight.", "The empty d shell of Ba is projected on for the shares, and not for the counts.", "The d shells of Ba and Sc are wide enough to take in part of the neighbours' states, so their weight in the filled states can be too high.", "These states are calculated without spin–orbit coupling, which would split Ba 5p.", "The remaining notes are on the crystal's structure and ground state.", "The gap in r²SCAN is typically 20 to 30% too narrow, by our tests."], "caution": "The crystal's structure or ground state is in some doubt; see the notes after the results.", "structure": {"cell": {"a": 9.842, "b": 5.806, "c": 20.552, "beta": 90.11}, "sites": [["Ba", "4e", 0, 0.386, 0.25], ["Ba", "8f", 0.1654, 0.1141, 0.6378], ["Sc", "8f", 0.0023, 0.3796, 0.43], ["Sc", "8f", 0.1637, 0.1238, 0.9468], ["Sc", "8f", 0.1684, 0.1151, 0.8048], ["O", "4a", 0, 0, 0], ["O", "4e", 0, 0.9191, 0.25], ["O", "8f", 0.0678, 0.3433, 0.8764], ["O", "8f", 0.1071, 0.1382, 0.3804], ["O", "8f", 0.1526, 0.4477, 0.9968], ["O", "8f", 0.1699, 0.3467, 0.1243], ["O", "8f", 0.2366, 0.374, 0.7488]], "relaxed_in": "r²SCAN", "starting_structure": "a measured one from the Crystallography Open Database"}, "values": {"filled_shells": {"Ba 5p": {"electrons_per_atom": 5.9, "centre_eV": -10.47, "lower_mark_eV": -10.8, "upper_mark_eV": -9.4}, "Sc 3d": {"electrons_per_atom": 1.3, "centre_eV": -2.22, "lower_mark_eV": -3.2, "upper_mark_eV": -1.0}, "O 2p": {"electrons_per_atom": 5.1, "centre_eV": -1.68, "lower_mark_eV": -3.0, "upper_mark_eV": -0.4}}, "shares_within_0.3_eV_of_the_valence_band_top_percent": {"O 2p": 93, "Sc 3d": 2, "Ba 5d": 2, "the rest": 3}, "shares_within_0.3_eV_of_the_conduction_band_bottom_percent": {"Sc 3d": 79, "O 2p": 9, "Ba 5d": 8, "the rest": 4}, "shares_of_the_highest_filled_state_percent": {"O 2p": 93, "Ba 5d": 2, "Sc 3d": 2, "the rest": 3}, "shares_of_the_lowest_empty_state_percent": {"Sc 3d": 83, "O 2p": 7, "Ba 5d": 5, "the rest": 4}}, "ground_state": {"method": "r²SCAN", "program": "our DFT code", "energy_above_hull_meV_per_atom": 0, "magnetic_order": "none"}, "notes_on_the_results": {"notes": ["The highest energy at which Ba 5p holds most of the states is −10.16 eV, and the next band begins 6.50 eV above that.", "The remaining notes are on the crystal's structure and ground state.", "Learned potentials relaxed some other structures of this formula and put them higher, and DFT didn't calculate them, so one may still be lower."]}, "run_times": {"this_property": ["Our DFT code, r²SCAN single point with density of states, 2 runs (42 atoms, 75 k-points, 363-point k-mesh for the density of states): 84 s to 2.4 min each on 16 vCPUs (AMD EPYC).", "Of these, the runs added for the analysis of the shells used 22 vCPU-minutes.", "Of these, the runs added for the analysis of the band edges used 38 vCPU-minutes."]}}